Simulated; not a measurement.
{"formula": "La5Sc4Ga4", "space_group": "I4/m", "property": "magnetic moments under pressure", "method": {"name": "r²SCAN, from cells of slightly less and more volume with the shape and atoms relaxed, at 0 K", "program": "dft", "known_error": "In our tests of r²SCAN on three strongly magnetic metals, the net moment's fall with pressure was within 12% of the measured one in two of them, but three times too small in YFe₂, and in 29 crystals whose d ln m/d ln V was 1 or more, another meta-GGA found no magnetic order in half, and typically differed by a factor of two in the rest."}, "notes": ["The remaining notes are on the crystal's structure and ground state.", "r²SCAN can give a metal moments that are too large, or that the real one lacks, and can choose the wrong order."], "caution": "Some of these results are doubtful; see the notes after them.", "values": {"log_moment_slope_with_log_volume": 1.78, "hydrostatic_bulk_modulus_GPa": 50.5}, "structure": {"cell": {"a": 12.571, "c": 4.575}, "sites": [["La", "2a", 0, 0, 0], ["La", "8h", 0.2965, 0.3664, 0], ["Sc", "8h", 0.1043, 0.5788, 0], ["Ga", "8h", 0.0569, 0.2587, 0]], "relaxed_in": "r²SCAN", "starting_structure": "a calculated one from the Alexandria database"}, "ground_state": {"method": "r²SCAN", "program": "dft", "energy_above_hull_meV_per_atom": 51, "magnetic_order": "ferromagnetic", "kind_of_order_is_decided_in_this_method": false}, "notes_on_the_results": {"notes": ["With 2% less and more volume (steps of 0.02 in ln V), and the shape and atoms relaxed, in the same magnetic order, the pressure changes by +1.04 and −0.98 GPa, which is a bulk modulus of 50.5 GPa. Each 1% of volume changes a by 0.36% and c by 0.28%.", "The integral of the spin density's size, which is 0.50 μB per atom, changes by −4.05% when squeezed and by +3.05% when stretched, so d ln m/d ln V is 1.78. The net moment changes by −0.201 and +0.143 μB per formula unit.", "Its elastic constants didn't settle whether the structure is mechanically stable, and these results are for it with its symmetry kept.", "The remaining notes are on the crystal's structure and ground state.", "The magnetic order is undecided, since the lowest states are too close to rank with confidence."]}, "run_times": {"this_property": ["r²SCAN relaxation in a fixed cell, 5 runs (13 atoms, 324 k-points, spin-polarised): from 47 s (2 steps) to 2.1 min (3 steps) on 16 vCPUs (Intel Xeon), summing to 6.6 min."]}}